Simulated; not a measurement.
{"material": "amorphous In₆₅Hf₂₄Zr₁₁ oxide", "nominal_atomic_percent": {"Hf": 8.97, "In": 24.3, "O": 62.62, "Zr": 4.11}, "how_its_cells_were_made": "The learned potential PET-MAD-S 1.6 cooled 6 melts of about 99 atoms (starting temperature 4100 to 4500 K) at 95 to 280 K/ps, with its pressure corrected to DFT's, to 45% of their starting temperature, and then to 300 K in a few ps. VASP, in r²SCAN+rVV10 without spin, then relaxed each glass's atoms and volume at 0 K. Springs kept the hot anions from pairing. So fast a quench leaves more disorder than a real glass has, and the composition may really crystallise or unmix.", "cell": "Number 6 of 6. One cell's values scatter about the glass's.", "atoms_in_the_cell": {"Hf": 9, "In": 24, "O": 62, "Zr": 4}, "structure": {"method": "A learned potential's quench, last relaxed in r²SCAN+rVV10 by our DFT code.", "cubic_cell_side_angstrom": 10.846, "positions_angstrom": {"Hf": [[0.01, 10.66, 8.28], [1.81, 2.19, 7.24], [9.14, 1.57, 0.05], [0.02, 4.34, 0.92], [2.86, 5.23, 6.83], [7.39, 6.9, 1.99], [1.85, 9.35, 1.49], [3.12, 4.39, 2.22], [3.47, 10.12, 9.11]], "In": [[0.05, 9.73, 4.21], [2.71, 7.55, 4.19], [8.18, 3.96, 3.11], [7.29, 10.51, 8.63], [5.47, 5.77, 4.37], [0.23, 7.54, 6.5], [7.41, 7.13, 9.06], [8.54, 1.59, 6.06], [5.39, 9.29, 3.2], [9.46, 9.29, 0.59], [4.67, 7.55, 0.28], [4.99, 2.13, 8.21], [10.38, 6.66, 3.01], [5.48, 2.63, 5.24], [5.07, 8.03, 7.07], [2.08, 1.84, 0.01], [7.38, 4.28, 10.48], [7.68, 0.7, 3.06], [0.05, 4.28, 5.16], [3.64, 4.44, 9.98], [1.31, 7.25, 9.66], [5.82, 1.64, 0.4], [8.12, 5.3, 6.44], [7.66, 8.7, 5.53]], "O": [[1.77, 0.17, 9.47], [1.12, 2.54, 5.28], [9.28, 5.5, 4.47], [9.33, 3.48, 6.56], [6.63, 7.48, 3.95], [4.43, 3.29, 3.51], [6.4, 9.64, 7.02], [1.95, 3.96, 0.37], [7.47, 2.33, 4.28], [1.48, 6.02, 5.47], [2.78, 0.29, 1.23], [8.23, 8.9, 9.71], [6.47, 4.47, 5.55], [0.19, 10.5, 2.17], [8.1, 5.09, 8.65], [10.15, 3.27, 3.21], [0.46, 8.3, 0.39], [5.39, 7.86, 9.17], [2.86, 6.01, 8.68], [2.93, 8.63, 10.47], [7.57, 2.76, 1.22], [6.6, 5.17, 2.65], [1.18, 4.19, 7.4], [3.3, 9.07, 7.49], [8.99, 8.08, 2.25], [9.04, 0.02, 7.35], [7.19, 7.12, 6.9], [1.1, 5.29, 2.39], [1.55, 8.84, 5.48], [2.07, 2.66, 2.71], [1.01, 8.11, 3.05], [0.1, 2.17, 1.01], [3.52, 0.8, 7.38], [4.29, 6.4, 6.1], [10.04, 0.01, 10.1], [6.55, 1.82, 6.9], [8.42, 0.16, 1.3], [4.24, 8.89, 4.96], [0.41, 8.62, 8.29], [9.19, 5.43, 1.63], [6.99, 10.13, 4.27], [2.05, 0.2, 3.92], [6.16, 8.39, 1.43], [5.1, 0.36, 9.62], [9.7, 0.67, 4.37], [3.54, 8.57, 2.31], [10.05, 5.94, 7.23], [6.92, 6.24, 0.09], [2.97, 2.67, 9.07], [7.5, 1.42, 9.73], [3.61, 5.86, 3.5], [3.96, 5.67, 0.75], [9.42, 3.55, 10.31], [4.38, 0.86, 4.77], [0.18, 5.49, 9.98], [0.12, 2.1, 8.45], [3.77, 3.45, 6.67], [5.56, 3.52, 9.72], [1.16, 0.29, 6.69], [9.67, 8.33, 5.17], [4.05, 2.63, 1.03], [5.56, 0.53, 2.22]], "Zr": [[3.03, 10.42, 5.76], [3.7, 1.38, 2.9], [0.45, 1.59, 3.18], [10.22, 4.24, 8.46]]}}, "density": {"method": "The volume that VASP's r²SCAN+rVV10 gave after the learned potential's quench.", "known_error": "It was 4% from the measured density (root mean square) in 45 oxide glasses and dense films.", "g_per_cm3": 7.44}, "thermal_conductivity": {"method": "Calculated by the harmonic theory of Allen and Feldman, in r²SCAN+rVV10 without spin, by our plane-wave PAW DFT code. That relaxed the cell's atoms again at its volume, to 0.003 eV/Å, and found its force constants by perturbation theory, at 500 eV and Γ. They were interpolated to 4×4×4 wavevectors, with the long-ranged forces of the Born charges. A mode's diffusivity sums its couplings to the others by the heat flux, and we gave that sum's delta function a Gaussian's standard deviation of 1 meV, which is four spacings of the lower half of the modes. The modes have Bose–Einstein statistics, and the structure is frozen at every temperature. Anharmonicity, the long free paths of sound waves, any electrons' heat and a film's interfaces are left out.", "known_error": "It usually reads low, and it failed its check on films. For about 55 bulk oxide glasses at room temperature, it gave a median 0.8 of the measured value, and 0.65 to 1.1 for eight in ten. About a quarter of those were measured as diffusivities, which we multiplied by our own heat capacities. For 19 oxide and nitride films the median was 0.8 too, but that range was 0.5 to 1.6, and it predicted the changes between one laboratory's films no better than assuming none. In–Zn and In–Ga–Zn oxides read 0.45 to 0.75, and no oxide of Hf or Zr could be checked. Other temperatures are nearly unchecked, and the cold values can be much lower still, as Si₃N₄'s was at 100 K.", "at_300_k_w_per_m_k": 0.826, "along_x_y_and_z_at_300_k_w_per_m_k": [0.796, 0.836, 0.845], "by_temperature_w_per_m_k": {"100 K": 0.435, "150 K": 0.587, "200 K": 0.696, "250 K": 0.773, "300 K": 0.826, "400 K": 0.89, "500 K": 0.925, "600 K": 0.946}}, "dielectric_response": {"method": "Perturbation theory in r²SCAN+rVV10 by our DFT code, on a shifted 2×2×2 mesh, with the ions' part from the harmonic modes at Γ. One soft mode can dominate that part in a cell.", "known_error": "These weren't themselves checked against measurements. In 356 oxide cells both constants were a median 2% above those of a method in VASP, whose static constant erred by about 25% against measured oxides. That one was 1.6 to 1.8 times too high for five of nine films with much La or Zr, and only 0.4 to 0.6 of the four highest measured constants, those of Nb₂O₅, SrTa₂O₆, LaLuO₃ and a bismuth borate.", "electronic_dielectric_constant": 4.42, "static_dielectric_constant": 20.3, "mean_born_charges_e": {"Hf": 4.8, "In": 3.36, "O": -2.32, "Zr": 5.0}}, "notes_on_the_results": {"remarks": ["2 of the 6 melts showed Bragg peaks at first, and ended amorphous only when cooled again, faster."]}, "run_times": ["r²SCAN+rVV10 relaxation, perturbation theory with a field and Allen–Feldman sums in our DFT code (99 atoms): 633 s on 16 vCPUs (AMD EPYC)."]}